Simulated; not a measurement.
{"formula": "Li4Ta3NbO12", "space_group": "R3", "property": "point defect", "of": {"defect": "O vacancy", "site": ["O", "9b", 0.0469, 0.3436, 0.6066]}, "method": {"name": "r²SCAN supercell at one k-point, searched from several starting structures in PBEsol, corrected for its size, and set against HSE06's band edges", "program": "VASP 6.6.1, with our DFT code for the band edges and the permittivity, our DFT code for the search for higher spins, and pydefect 0.10.1 for the correction", "known_error": "Seven anion vacancies' levels were 0.6 eV from measured ones on average; formation energies were 0.5 eV off for Schottky and Frenkel pairs, nearly all in halides, and a like calculation of neutral oxygen vacancies was 0.8 eV off."}, "notes": ["The remaining notes are on the crystal's structure and ground state.", "In a wide-gap oxide of Ti, V, Nb, Ta, Mo or W, the gap in r²SCAN is typically 0 to 15% below the measured edge of absorption, by our tests."], "caution": "Some of these results are doubtful; see the notes after them.", "values": {"host_band_gap_eV": 5.18, "stable_charges": [2, 1, 0], "further_charges_may_be_stable": true, "transition_levels": [{"charges": "+2/+1", "above_valence_band_eV": 4.04, "below_conduction_band_eV": 1.14}, {"charges": "+1/0", "above_valence_band_eV": 4.34, "below_conduction_band_eV": 0.84}], "formation_energy_with_fermi_level_at_valence_band_top_eV": {"+2": -5.43, "+1": -1.38, "0": 2.96}, "formation_energy_with_fermi_level_in_mid_gap_eV": -0.24, "growth_for_these_energies": {"favours_the_defect": "most", "chemical_potentials_from_elements_at_0_K_eV": {"O": -3.55}, "in_equilibrium_with": ["solid LiTaO₃ from the Materials Project", "solid LiNbO₂ from the Materials Project"]}, "opposite_growth": {"chemical_potentials_from_elements_at_0_K_eV": {"O": -1.1}, "in_equilibrium_with": ["O₂ gas at 1000 K and 1 bar"], "adds_to_formation_energy_eV": 2.45}, "unpaired_electrons": {"+2": 0, "+1": 1, "0": null}, "capture_of_a_carrier": {"charge_before": 1, "captures": "hole", "zero_phonon_line_eV": 4.04, "relaxation_energy_eV": 1.15, "mean_phonon_energy_meV": 65, "huang_rhys_factor": null, "classical_barrier_to_nonradiative_capture_eV": null, "emission_peak_if_radiative_eV": 2.89, "emission_width_at_300_K_eV": 0.7}}, "structure": {"cell": {"a": 5.136, "c": 27.638}, "sites": [["Li", "3a", 0, 0, 0], ["Li", "3a", 0, 0, 0.2489], ["Li", "3a", 0, 0, 0.4987], ["Li", "3a", 0, 0, 0.7482], ["Ta", "3a", 0, 0, 0.1405], ["Ta", "3a", 0, 0, 0.3905], ["Ta", "3a", 0, 0, 0.8904], ["Nb", "3a", 0, 0, 0.6402], ["O", "9b", 0.0459, 0.7025, 0.3567], ["O", "9b", 0.0469, 0.3439, 0.1067], ["O", "9b", 0.0469, 0.3436, 0.6066], ["O", "9b", 0.0471, 0.703, 0.8567]], "relaxed_in": "r²SCAN", "starting_structure": "an ordered model of a disordered alloy, made by putting other elements into a structure from the Materials Project or the Crystallography Open Database and relaxing it with the learned potential PET-OMat"}, "ground_state": {"method": "r²SCAN", "program": "our DFT code", "energy_above_hull_meV_per_atom": 1, "magnetic_order": "none"}, "notes_on_the_results": {"notes": ["Charges from +2 to 0 were calculated, in a supercell of 80 atoms whose images lie 10.3 Å apart. There, at one mean-value k-point, away from Γ, VASP relaxed eight defect structures with PBEsol, and then, with r²SCAN, the best at each charge that the defect held. A relaxation stops, often at its first step in the second functional, once it is predicted to gain under 4 meV more in the first or 8 meV in the second, and that gain is counted. One that runs out of steps may have up to 50 meV left. The size correction (after Kumagai and Oba) uses a static permittivity of 32 to 41 by axis. Of three sites it is on the one that is lowest at a charge of +2, by 0.04 and 0.16 eV in PBEsol. Its other charges were started only there, and on another site its levels may differ. Of the four sites that O has, only three were calculated.", "Aligned by the mean electrostatic potential, HSE06's valence-band top lies 0.73 eV below r²SCAN's, and its conduction-band bottom 0.34 eV above r²SCAN's, whose gap is 4.12 eV with the supercell's settings. These values leave out spin–orbit coupling, which narrows the ground state's gap by 0.08 eV. Unless it is said below, a deep level stays put while those edges move, so its depth changes by that edge's shift.", "At a charge of +2, its nearest Nb (at first 1.90 Å away) moves about 0.4 Å outwards, its 2 nearest Li (at first 2.04 to 2.29 Å away) move about 0.25 Å outwards, and its nearest Ta (at first 2.08 Å away) moves about 0.2 Å outwards. At a charge of +1, with one unpaired electron and 65% of the atoms' spin on one Nb, its nearest Nb (at first 1.90 Å away) moves about 0.2 Å outwards, its 2 nearest Li (at first 2.04 to 2.29 Å away) move about 0.15 Å outwards, and its nearest Ta (at first 2.08 Å away) moves about 0.1 Å outwards. At a charge of 0, with two unpaired electrons and 69% of the atoms' spin on one Nb, its nearest Nb (at first 1.90 Å away) moves about 0.05 Å outwards, its 2 nearest Li (at first 2.04 to 2.29 Å away) move about 0.15 Å outwards, and its nearest Ta (at first 2.08 Å away) moves about 0.05 Å outwards.", "These energies put the crystal 1 meV per atom above its competing phases of other formulas, which is within the functional's error, so it is taken as level with them, which narrows the chemical potentials' range or fixes them.", "Where a closed shell's last filled and first empty orbitals lay close in energy and were at least partly localised, our DFT code relaxed it in r²SCAN both without spin and as a triplet. For the charge of 0, where they lay 0.85 eV apart, the triplet was then relaxed in VASP too, and there it lies 0.08 eV lower than the closed shell, and so takes its place. So the spin at 0 is unsure in r²SCAN. No state with opposed spins and no net moment was sought.", "At a charge of +1 the defect can capture a hole from the valence-band top, which frees 4.04 eV. The atoms then move, by 3.2 amu^½ Å in mass-weighted distance, and give 1.15 eV to phonons, so the emission peaks at 2.89 eV. Of that relaxation, 0.37 eV is the correction for the cell's size, mostly for the ions' polarisation beyond it. The motion and its forces are only those within the cell. By the forces that set off that motion, the phonons' mean energy is 65 meV. That makes the band 0.64 eV wide at half its height in the cold, and 0.70 eV at 300 K. The classical barrier to capture and the Huang–Rhys factor are too sensitive to the small forces that were left on the initial structure to be given. Any error in HSE06's gap passes into these energies. Stiff modes rule the phonons' mean energy, so a Huang–Rhys factor made from it would be a lower bound. The hole is taken from its band's edge, though by this method it first traps itself in this crystal, by 0.77 eV, which would lower the zero-phonon line by as much. In our tests in GaN, this method's emission peaks were 0.15 to 0.9 eV too low.", "No run was made at a negative charge, since the search stops where PBEsol shows no level of the defect's own for more electrons, so such a state isn't ruled out.", "O₂ is taken as no richer than at 1000 K and 1 bar, and all else is at 0 K. With the Fermi level less than 2.71 eV above the valence-band top its energy is below zero, so it would form until it had pushed the Fermi level back.", "Each charge's spin was chosen in PBEsol, unless a triplet was run as above, and at a k-point that splits degenerate levels, so a higher one may be the true one. In such a compound of Nb and Ta, HSE06's gap may be too wide as well as too narrow, and the levels' depths err with it. The edges' error also passes into the formation energies of charged states, and of those with a shallow or localised carrier."]}, "run_times": {"this_property": ["Our DFT code, r²SCAN single point (20 atoms, 49 k-points): 9 s on 4 vCPUs (AMD EPYC).", "Our DFT code, HSE06 single point with band energies (20 atoms, 32 k-points, bands at 4 k-points): 54 s on 16 vCPUs (AMD EPYC).", "Our DFT code, r²SCAN single point with band energies (20 atoms, 108 k-points, bands at 4 k-points): 15 s on 4 vCPUs (AMD EPYC).", "Our DFT code, r²SCAN DFPT Γ-point phonons, permittivity and Born charges with their ground state (20 atoms, 49 k-points, 49-point k-mesh for the density and further k-points of its own for the field's response): 32 s on 16 vCPUs (AMD EPYC).", "pydefect, finite-size charge corrections, 10 runs: 2 to 3 s each on 4 vCPUs, summing to 23 s.", "Our DFT code, r²SCAN relaxation of a supercell's atoms, to compare its spins, 2 runs (79 atoms, 1 k-point): 1.9 min (3 steps) and 6.9 min (spin-polarised, 7 steps) on 4 vCPUs (Intel Xeon).", "Its runs, timed or not, include those on the perfect crystal, and any on an element, but not those behind its hull of competing phases."]}}